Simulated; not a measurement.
{"formula": "Y6Fe2Sn", "space_group": "Immm", "property": "magnetic ground state among collinear orders", "method": {"name": "r²SCAN", "program": "dft", "known_error": "On metals of V to Ni other than oxides and halides in our tests, it told rightly whether a magnet has a net moment or is an antiferromagnet in 82 of 96, made strong magnets' net moments 14% too large on average, and gave moments to 13 of 22 that have no magnetic order. Its competing phases and elements may have used any of our builds. Put on one zero, their energies agreed within 0.13 meV per atom in nine of ten, but about one magnetic run in fifty ended in another state."}, "notes": ["The moments are spins alone, and a site's is that within a sphere whose radius is about 0.4 of its atom's shortest bond.", "A label such as Y1 counts that element's sites, in the structure's order.", "The values with spin–orbit coupling rest on a further run, with no atom moved and the spins started along c. All the others leave it out.", "Moments that are too large can reverse the polarisation's sign, as they do in iron.", "r²SCAN puts the magnetic metals Cr, Fe and Co too low in energy beside many of their compounds, so one that has been made can seem unstable, most of all where that element is among its competing phases.", "In our tests r²SCAN made most magnetic metals' net moments too large, a few by over half. A weak moment can be several times too large, and even a large one may not be real."], "caution": "Some of these results are doubtful; see the notes after them.", "values": {"magnetic_order": "ferromagnetic", "kind_of_order_is_decided_in_this_method": false, "net_moment_μB_per_formula_unit": 1.82, "magnetisation_T": 0.089, "site_moments_μB": {"Y1": -0.15, "Y2": -0.21, "Y3": -0.21, "Fe1": 2.39, "Fe2": 2.25}, "spin_polarisation_at_fermi_level_percent": -12, "with_spin_orbit": {"sizes_of_spin_moments_μB": {"Y": 0.19, "Fe": {"from": 2.25, "to": 2.4}}, "net_spin_moment_μB_per_formula_unit": 1.77}, "without_it_on_the_same_k_points": {"sizes_of_spin_moments_μB": {"Y": 0.19, "Fe": {"from": 2.25, "to": 2.4}}, "net_spin_moment_μB_per_formula_unit": 1.78}, "list_of_orders": [{"order": "spins opposed in none of the Fe2–Fe2 pairs at 2.20 Å, none of the Fe1–Fe1 pairs at 2.26 Å, none of the Fe1–Fe2 pairs at 4.12 Å and half at 6.21 Å", "energy_meV_per_magnetic_atom": -0.5}, {"order": "parallel spins", "energy_meV_per_magnetic_atom": 0}, {"order": "spins opposed in none of the Fe2–Fe2 pairs at 2.20 Å, none of the Fe1–Fe1 pairs at 2.26 Å, none of the Fe1–Fe2 pairs at 4.12 Å and all at 6.21 Å", "energy_meV_per_magnetic_atom": 2.2}, {"order": "spins opposed in all of the Fe2–Fe2 pairs at 2.20 Å, none of the Fe1–Fe1 pairs at 2.26 Å, none of the Fe1–Fe2 pairs at 4.12 Å and half at 6.21 Å", "energy_meV_per_magnetic_atom": 120}]}, "structure": {"cell": {"a": 9.665, "b": 9.734, "c": 10.13}, "sites": [["Y", "8l", 0, 0.2879, 0.2323], ["Y", "8m", 0.2019, 0, 0.1852], ["Y", "8n", 0.2836, 0.3143, 0], ["Fe", "4g", 0, 0.1159, 0], ["Fe", "4i", 0, 0, 0.3915], ["Sn", "2b", 0, 0.5, 0.5], ["Sn", "2d", 0.5, 0, 0.5]], "relaxed_in": "r²SCAN", "starting_structure": "a calculated one from the Alexandria database"}, "ground_state": {"method": "r²SCAN", "program": "dft", "energy_above_hull_meV_per_atom": 70}, "notes_on_the_results": {"notes": ["By their coarse meshes of k-points, the list's energies can be several meV off.", "The polarisation is averaged over about 0.1 eV, and is negative since it favours the minority spin.", "The crystal's relaxation moved far from the starting structure.", "The magnetic order is undecided, since the lowest states are too close to rank with confidence. One of them has opposed spins and no net moment, and the values are for another.", "This is the lowest state found from 26 collinear starts. The list's distances and energies, per Fe, are from rougher runs with fewer k-points, on the structure relaxed from parallel spins. With the full k-points, and relaxed only where that promised a gain, the best other state lies 0.1 meV per Fe higher. The list leaves out further states, from +51 up."]}}